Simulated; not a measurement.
{"formula": "Mn13Si3", "space_group": "P4mm", "property": "magnetic moments under pressure", "method": {"name": "r²SCAN, from cells of slightly less and more volume with the shape and atoms relaxed, at 0 K", "program": "dft", "known_error": "In our tests of r²SCAN on three strongly magnetic metals, the net moment's fall with pressure was within 12% of the measured one in two of them, but three times too small in YFe₂, and in 29 crystals whose d ln m/d ln V was 1 or more, another meta-GGA found no magnetic order in half, and typically differed by a factor of two in the rest."}, "notes": ["r²SCAN can give V, Cr or Mn moments that are too large, or that the real metal lacks, and may then make it far too soft. In one test, on ten metals in which a third or more of the atoms were of those elements and had at least 1 μB, three bulk moduli were 24 to 43% below the measured ones, and the rest within 18%.", "The remaining notes are on the crystal's structure and ground state.", "r²SCAN can give a metal moments that are too large, or that the real one lacks, and can choose the wrong order.", "r²SCAN's large moments on Mn made several metals' volumes over 5% too large in our tests."], "caution": "Some of these results are doubtful; see the notes after them.", "structure": {"cell": {"a": 5.304, "c": 7.131}, "sites": [["Mn", "1a", 0, 0, 0], ["Mn", "1a", 0, 0, 0.4734], ["Mn", "1b", 0.5, 0.5, 0.5038], ["Mn", "2c", 0.5, 0, 0.9878], ["Mn", "4d", 0.2473, 0.2473, 0.7359], ["Mn", "4d", 0.2571, 0.2571, 0.2426], ["Si", "1b", 0.5, 0.5, 0.9826], ["Si", "2c", 0.5, 0, 0.4899]], "relaxed_in": "r²SCAN", "starting_structure": "a calculated one, made by putting other elements into a structure from the Materials Project or the Crystallography Open Database and relaxing it with the learned potential PET-OMat"}, "values": {"log_moment_slope_with_log_volume": 1.45, "hydrostatic_bulk_modulus_GPa": 94.6}, "ground_state": {"method": "r²SCAN", "program": "dft", "energy_above_hull_meV_per_atom": 60, "magnetic_order": "antiferromagnetic", "kind_of_order_is_decided_in_this_method": false}, "notes_on_the_results": {"notes": ["With 2% less and more volume (steps of 0.02 in ln V), and the shape and atoms relaxed, in the same magnetic order, the pressure changes by +2.14 and −1.64 GPa, which is a bulk modulus of 94.6 GPa. Each 1% of volume changes a by 0.30% and c by 0.39%.", "The integral of the spin density's size, which is 2.54 μB per atom, changes by −2.71% when squeezed and by +3.10% when stretched, so d ln m/d ln V is 1.45.", "Its elastic constants didn't settle whether the structure is mechanically stable, and these results are for it with its symmetry kept.", "The remaining notes are on the crystal's structure and ground state.", "The crystal's relaxation began in space group Pm-3m with 16 atoms in the primitive cell, and didn't keep that symmetry.", "The magnetic order is undecided, since the lowest states are too close to rank with confidence."]}, "run_times": {"this_property": ["r²SCAN relaxation in a fixed cell, 7 runs (32 atoms, 256 k-points, spin-polarised): from 1.9 min (4 steps) to 3.9 min (5 steps) on 16 vCPUs (AMD EPYC), summing to 21 min."]}}